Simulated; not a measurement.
{"formula": "BaMnP2Se8", "space_group": "P-3", "property": "magnetic ground state among collinear orders", "method": {"name": "r²SCAN+rVV10", "program": "dft", "known_error": "On metals of V to Ni other than oxides and halides in our tests, it told rightly whether a magnet has a net moment or is an antiferromagnet in 82 of 96, made strong magnets' net moments 14% too large on average, and gave moments to 13 of 22 that have no magnetic order. Its competing phases and elements may have used any of our builds. Put on one zero, their energies agreed within 0.13 meV per atom in nine of ten, but about one magnetic run in fifty ended in another state."}, "notes": ["The moments are spins alone, and a site's is that within a sphere whose radius is about 0.4 of its atom's shortest bond.", "A label such as Se2 counts that element's sites, in the structure's order.", "The polarisation is averaged over about 0.1 eV.", "In our tests, without rVV10, r²SCAN made most magnetic metals' net moments too large, a few by over half. A weak moment can be several times too large, and even a large one may not be real."], "caution": "Some of these results are doubtful; see the notes after them.", "structure": {"cell": {"a": 6.172, "c": 8.914}, "sites": [["Ba", "1a", 0, 0, 0], ["Mn", "1b", 0, 0, 0.5], ["P", "2d", "1/3", "2/3", 0.2666], ["Se", "2d", "1/3", "2/3", 0.0244], ["Se", "6g", 0.0184, 0.3299, 0.6697]], "relaxed_in": "r²SCAN+rVV10", "starting_structure": "a calculated one from the Alexandria database"}, "values": {"magnetic_order": "ferromagnetic", "kind_of_order_is_decided_in_this_method": false, "net_moment_μB_per_formula_unit": 3.0, "magnetisation_T": 0.12, "site_moments_μB": {"Mn": 3.28, "Se2": -0.04}, "spin_polarisation_at_fermi_level_percent": 88, "whole_band_gap_of_the_insulating_spin_eV": 0.81, "list_of_orders": [{"order": "parallel spins", "energy_meV_per_magnetic_atom": 0}, {"order": "spins opposed in none of the Mn–Mn pairs at 6.17 Å and all at 8.91 Å", "energy_meV_per_magnetic_atom": 1.8}, {"order": "spins opposed in 2/3 of the Mn–Mn pairs at 6.17 Å and all at 8.91 Å", "energy_meV_per_magnetic_atom": 7.2}, {"order": "spins opposed in 2/3 of the Mn–Mn pairs at 6.17 Å and none at 8.91 Å", "energy_meV_per_magnetic_atom": 7.4}]}, "ground_state": {"method": "r²SCAN+rVV10", "program": "dft", "energy_above_hull_meV_per_atom": 104}, "notes_on_the_results": {"notes": ["By their coarse meshes of k-points, the list's energies can be several meV off.", "The magnetic order is undecided, since the lowest states are too close to rank with confidence. One of them has opposed spins and no net moment, and the values are for another.", "This is the lowest state found from four collinear starts. The list's distances and energies, per Mn, are from rougher runs with fewer k-points, on the structure relaxed from parallel spins. With the full k-points, and relaxed only where that promised a gain, the best other state lies 1.8 meV per Mn higher.", "It is a half-metal, with its gap in the minority spin. The polarisation's average reaches an edge of that gap, so the polarisation isn't a half-metal's 100% in the other spin, and the crystal may only be near one.", "The ground state's bands, in r²SCAN+rVV10, touch or overlap only slightly, and that functional can close a real gap."]}}